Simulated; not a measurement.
{"formula": "VPdPt6", "space_group": "P4/mmm", "property": "phonon-limited electrical resistivity", "method": {"name": "An attempt at harmonic phonons and their coupling to the electrons by linear response in r²SCAN, without spin–orbit coupling, and then at the Boltzmann equation, whose result our own script scales to the converged plasma energy", "program": "dft", "known_error": "In our tests it gave 0.35 to 1.6 times the measured resistivities of 37 compounds, and typically 0.85 times."}, "notes": ["Its metals are perfectly ordered here, and a real alloy of them may not be. The resistivity is the ordered model's. Scattering by disorder is left out, and can far outweigh the phonons', so the disordered alloy's may be many times higher.", "Spin fluctuations are left out, and if they are strong here they would add to the resistivity. Spin–orbit coupling is left out, which may matter with Pt.", "The remaining notes are on the crystal's structure and ground state.", "r²SCAN can give a metal moments that are too large, or that the real one lacks, and can choose the wrong order."], "caution": "Some of these results are doubtful; see the notes after them.", "values": {"resistivity_300K_microohm_cm": null}, "structure": {"cell": {"a": 3.9, "c": 7.844}, "sites": [["V", "1a", 0, 0, 0], ["Pd", "1b", 0, 0, 0.5], ["Pt", "1c", 0.5, 0.5, 0], ["Pt", "1d", 0.5, 0.5, 0.5], ["Pt", "4i", 0, 0.5, 0.2412]], "relaxed_in": "r²SCAN", "starting_structure": "a calculated one from the Alexandria database"}, "ground_state": {"method": "r²SCAN", "program": "dft", "energy_above_hull_meV_per_atom": 0, "magnetic_order": "antiferromagnetic"}, "notes_on_the_results": {"notes": ["No value is given. The ground state has moments, which a run in PBEsol didn't keep, and this calculation is of the crystal without them.", "The run's numbers follow all the same. They may be far off.", "The DFT code relaxed the crystal again in r²SCAN, where its volume is 0.3% smaller. Linear response gave its harmonic phonons and their coupling to the electrons, on a mesh that stands for a supercell 11 Å wide. The electrons' smearing of 0.4 eV, with which the phonons were calculated, can hide a weak charge-density wave. For the sums over the Fermi surface, the phonons and their coupling were interpolated onto a much denser mesh.", "By the Boltzmann equation, phonons give a perfect crystal 18.3 μΩ cm at 300 K, as the inverse of its mean conductivity. It is 14.7 in the plane of a and b, and 36.2 along c.", "Carriers, in r²SCAN: a plasma energy of 4.90 eV, 1.06 states per eV per atom at the Fermi level, and a root mean square speed of 0.36 × 10⁶ m/s. The plasma energy is a root mean square over directions. It is 5.45 in the plane of a and b, and 3.55 along c.", "Scattering: λ = 0.37, and λ_tr = 0.39 with each collision counted by how much it turns the current. Half of λ_tr comes from phonons under 13.2 meV. The lifetime, by Drude's formula, is 11.1 fs.", "In μΩ cm, the resistivity is 1207 λ_tr over the square of the plasma energy in eV, times 0.97 for how fully 300 K excites the phonons, and times 0.95 for the rest: the current favours the states that scatter least, and the bands change within kT of the Fermi level. With only the temperature and the phonons' excitation changed, as in Ziman's formula, it rises by 0.352% per K at 300 K, and falls to 3.34 μΩ cm at 77 K, where that formula errs high. Half of the resistivity at 77 K comes from phonons under 12.0 meV.", "The mean free path, weighted by the current, is 5.46 nm. A square wire 8 nm wide along a, the best of three directions at right angles, would have 24.3 μΩ cm, if its walls scatter every electron diffusely. Wires in other directions may differ: in our two tests on cubic metals, they gave up to 7% more in NiAl, and about twice as much in ReO₃.", "By Drude's formula, the resistivity is scaled from the plasma energy on the Fermi surface's mesh to the converged one. The mean free path isn't scaled, and its change with the mesh isn't given. With an eighth of the points on the mesh for the Fermi surface, the resistivity comes out 4% lower, and changes by up to 5% along single directions, and the wire's differs by 1%. The full mesh's density of states is within 3% of the converged one. The phonons' own mesh wasn't refined. At q = (0, 0, 0.5), q = (0.5, 0, 0.5) and q = (0.5, 0.5, 0.5) in the reciprocal axes of the cell that is given, where a distortion would double the primitive cell, the phonons are merely interpolated, so an instability there could be missed."]}, "run_times": {"this_property": ["r²SCAN single point, 2 runs (8 atoms): 6 s (64 k-points) and 19 s (810 k-points) on 4 vCPUs (Intel Xeon).", "r²SCAN relaxation (8 atoms, 294 k-points, 5 steps): 16 s on 4 vCPUs (Intel Xeon).", "r²SCAN relaxation (8 atoms, 810 k-points, 4 steps): 10 s on 16 vCPUs (Intel Xeon).", "r²SCAN DFPT electron–phonon coupling with its ground state, Boltzmann resistivity and Eliashberg equations (8 atoms, 216 k-points, 8-point q-mesh, 4,096-point fine k- and q-mesh): 29 min on 60 vCPUs (Intel Xeon).", "Together these used 29 vCPU-hours."]}}